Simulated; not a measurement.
{"material": "amorphous Nb₇₈La₈Ta₈Si₆ oxide", "family": "optical oxide films and glasses", "design": {"base": "Nb", "second": "La", "second_percent": 8, "third": "Si", "third_percent": 6, "fourth": "Ta", "fourth_percent": 8}, "nominal_atomic_percent": {"La": 2.36, "Nb": 23.01, "O": 70.5, "Si": 1.77, "Ta": 2.36}, "method": "One cell of this glass, which learned potentials quenched from the melt and DFT then relaxed. One cell's values scatter about the glass's. Springs kept the hot anions from pairing. So fast a quench leaves more disorder than a real glass has, and the composition may really crystallise or unmix. VASP then calculated the cells in r²SCAN+rVV10 at one k-point, without spin. A learned potential proposes how the ions follow a strain or a field, and directions in which it slides are pinned. That can leave one cell's modulus a fifth too high. The moduli are Voigt's averages, an upper bound. Neighbours are counted within 1.32 times the cation's usual distance to its three nearest anions, and their means are over the cations. The mean bond length averages each kind of bond's median. The formation energy is from the elements' crystals and molecules, with no correction. The electrons' responses are plain r²SCAN's. The spectrum is of independent electrons on a finer mesh, with the empty bands raised by HSE06's shift. Tauc's line is fitted where α is 30,000 to 200,000 per cm, and no gap is given where it ends well below the cells' lowest transitions. The index is at 633 nm, from ε∞ in a finite field, with that spectrum's dispersion.", "check_against_measurements": {"summary": "Against measurements on dense films and bulk glasses of oxides and oxynitrides, this method's mean error, and its root-mean-square error in a change, were: density 1% low and 5% (45 cases); Young's modulus 18% low and 21% (29 cases); index 1% high and 3% (34 cases); dielectric constant κ 3% low and 37% (76 cases); Tauc gap 13% low and 23% (31 cases, and 1 with no value). Over amorphous materials of all sorts, they were 1% high and 2% for 50 bond lengths, and 1% high and 13% for 53 coordination numbers. No formation energy or thermal conductivity was compared.", "properties": {"density": {"bar": "met", "least_change_taken_as_resolved": "12%"}, "Young's modulus": {"bar": "missed, with an error in a change of 21% (23% among films), against a bar of 11% and 64% for predicting no change", "least_change_taken_as_resolved": "26%"}, "refractive index": {"bar": "missed, with an error in a change of 4.1% among films, against a bar of 3.5% and 19% for predicting no change", "least_change_taken_as_resolved": "7%"}, "dielectric constant κ": {"bar": "missed, with an error in a change of 37% (45% among films), against a bar of 15% and 90% for predicting no change", "least_change_taken_as_resolved": "57%"}, "Tauc gap": {"bar": "missed, with an error in a change of 23%, against a bar of 9% and 39% for predicting no change", "least_change_taken_as_resolved": "26%"}, "mean bond length": {"bar": "missed, with an error in a change of 2.7% among films, against a bar of 2% and 22% for predicting no change", "least_change_taken_as_resolved": "4%"}, "mean coordination number": {"bar": "missed, with an error in a change of 13% (15% among films), against a bar of 10% and 69% for predicting no change", "least_change_taken_as_resolved": "17%"}}}, "atoms_in_the_cell": {"La": 3, "Nb": 23, "O": 71, "Si": 2, "Ta": 2}, "density_g_per_cm3": 4.453, "youngs_modulus_gpa": 54.255, "mean_coordination": 5.6, "mean_bond_length_angstrom": 2.024, "formation_energy_ev_per_atom": -2.92, "static_dielectric_constant": 16.61, "refractive_index": 2.041, "tauc_gap_ev": 4.285, "bulk_modulus_gpa": 40.8, "shear_modulus_gpa": 21.221, "electronic_dielectric_constant": 3.975, "hse06_gap_between_levels_at_gamma_ev": 4.286, "failures": [], "structure_from_the_learned_potential": {"cubic_cell_side_angstrom": 11.574, "positions_angstrom": {"La": [[3.606, 5.401, 2.489], [7.762, 10.892, 7.056], [5.265, 11.131, 11.331]], "Nb": [[10.318, 8.924, 9.217], [5.428, 4.951, 11.245], [6.381, 2.307, 1.758], [8.806, 4.817, 0.775], [5.535, 5.073, 5.689], [0.845, 6.839, 7.964], [2.597, 4.687, 10.043], [6.424, 7.843, 1.865], [2.337, 1.127, 9.516], [0.221, 0.452, 2.387], [9.717, 0.84, 4.601], [4.654, 1.77, 6.743], [10.87, 3.716, 3.513], [11.355, 3.167, 6.942], [3.903, 1.433, 3.192], [1.619, 5.132, 5.213], [10.537, 4.937, 9.737], [7.55, 1.576, 9.791], [1.394, 0.735, 5.458], [8.09, 10.658, 2.54], [4.528, 8.437, 6.275], [9.785, 7.993, 0.614], [10.47, 1.035, 9.785]], "O": [[9.753, 0.367, 6.312], [11.09, 4.532, 5.286], [5.159, 7.172, 2.92], [0.687, 1.314, 10.426], [0.92, 1.351, 7.2], [1.701, 3.719, 6.375], [4.078, 1.187, 8.357], [4.465, 9.782, 9.582], [11.435, 11.398, 4.301], [1.178, 4.755, 3.425], [3.312, 4.599, 0.167], [9.109, 1.224, 11.029], [8.995, 0.995, 8.545], [5.421, 3.901, 1.36], [11.549, 2.134, 5.081], [0.562, 10.905, 1.051], [5.642, 9.789, 6.567], [3.286, 1.337, 5.444], [9.977, 4.875, 2.393], [8.932, 4.89, 8.67], [5.839, 4.784, 4.008], [10.755, 10.783, 9.565], [9.78, 3.767, 11.129], [9.805, 0.133, 2.565], [9.964, 6.135, 11.324], [1.865, 0.89, 3.35], [3.604, 8.63, 4.66], [6.264, 1.077, 6.427], [8.115, 11.319, 4.414], [3.343, 3.148, 3.275], [0.752, 8.66, 8.463], [5.81, 9.197, 0.836], [3.441, 5.557, 5.047], [9.417, 3.196, 6.789], [10.742, 6.877, 9.003], [2.057, 7.07, 1.425], [7.264, 9.055, 3.158], [7.996, 3.254, 1.676], [2.072, 10.968, 8.708], [2.32, 6.302, 8.935], [0.743, 4.843, 10.49], [9.345, 2.64, 4.026], [11.375, 8.49, 11.188], [3.234, 0.647, 10.939], [5.811, 1.945, 3.517], [9.324, 9.201, 7.745], [6.403, 1.938, 11.28], [11.071, 8.106, 1.983], [8.895, 9.6, 1.192], [2.041, 10.533, 5.301], [5.608, 6.927, 6.227], [7.223, 2.962, 8.512], [8.973, 8.546, 10.42], [4.583, 4.946, 9.578], [10.913, 2.839, 8.855], [2.464, 3.071, 9.209], [4.033, 11.005, 3.56], [6.722, 0.025, 9.368], [6.99, 0.259, 1.657], [7.299, 4.806, 11.125], [0.02, 4.943, 7.89], [3.246, 8.326, 7.638], [4.692, 3.628, 6.641], [8.128, 6.797, 1.343], [5.347, 6.579, 0.396], [1.06, 6.77, 6.099], [1.979, 9.494, 2.744], [4.493, 1.301, 1.46], [7.225, 4.686, 6.535], [11.452, 2.336, 2.214], [2.298, 9.064, 11.088]], "Si": [[8.194, 3.935, 7.585], [2.905, 9.946, 3.985]], "Ta": [[1.235, 8.635, 1.142], [2.754, 9.341, 9.281]]}}, "structure_relaxed_by_dft": {"cubic_cell_side_angstrom": 11.527, "positions_angstrom": {"La": [[3.627, 5.401, 2.473], [7.642, 10.824, 6.971], [5.234, 11.05, 11.281]], "Nb": [[10.262, 8.895, 9.166], [5.448, 4.944, 11.19], [6.342, 2.248, 1.758], [8.81, 4.708, 0.782], [5.541, 5.094, 5.636], [0.847, 6.867, 7.878], [2.614, 4.736, 9.971], [6.454, 7.792, 1.911], [2.329, 1.135, 9.464], [0.298, 0.251, 2.437], [9.711, 0.794, 4.609], [4.685, 1.846, 6.765], [10.866, 3.61, 3.515], [11.319, 3.166, 6.951], [3.891, 1.43, 3.228], [1.625, 5.088, 5.162], [10.517, 4.903, 9.679], [7.494, 1.555, 9.739], [1.433, 0.748, 5.498], [8.042, 10.563, 2.563], [4.412, 8.417, 6.066], [9.696, 7.901, 0.586], [10.403, 1.045, 9.837]], "O": [[9.651, 0.349, 6.324], [11.062, 4.495, 5.259], [5.21, 7.131, 2.987], [0.689, 1.35, 10.378], [0.931, 1.364, 7.25], [1.739, 3.664, 6.309], [4.114, 1.239, 8.376], [4.478, 9.651, 9.517], [11.446, 11.322, 4.424], [1.193, 4.665, 3.379], [3.297, 4.65, 0.149], [8.996, 1.183, 11.045], [9.004, 1.076, 8.544], [5.398, 3.863, 1.318], [11.492, 2.102, 5.122], [0.466, 10.862, 0.904], [5.471, 9.819, 6.334], [3.349, 1.333, 5.471], [10.011, 4.77, 2.354], [8.908, 4.878, 8.622], [5.825, 4.717, 3.964], [10.682, 10.751, 9.595], [9.797, 3.681, 11.086], [9.833, 11.443, 2.651], [9.889, 6.072, 11.229], [1.876, 0.936, 3.443], [3.408, 8.516, 4.456], [6.302, 1.168, 6.426], [8.052, 11.287, 4.407], [3.37, 3.156, 3.295], [0.721, 8.685, 8.385], [5.794, 9.189, 0.961], [3.442, 5.552, 5.018], [9.39, 3.163, 6.764], [10.689, 6.872, 8.891], [2.11, 7.243, 1.553], [7.293, 8.967, 3.256], [7.975, 3.185, 1.657], [2.136, 10.928, 8.626], [2.318, 6.414, 8.927], [0.758, 4.921, 10.433], [9.308, 2.584, 4.005], [11.319, 8.385, 11.11], [3.205, 0.635, 10.901], [5.804, 1.927, 3.528], [9.263, 9.205, 7.705], [6.332, 1.889, 11.215], [10.978, 8.099, 1.959], [8.749, 9.47, 1.171], [2.1, 10.502, 5.357], [5.575, 6.969, 6.112], [7.165, 2.965, 8.465], [8.908, 8.482, 10.365], [4.58, 5.014, 9.525], [10.885, 2.891, 8.858], [2.462, 3.1, 9.174], [3.984, 10.924, 3.489], [6.706, 11.509, 9.296], [6.979, 0.255, 1.66], [7.301, 4.744, 11.063], [0.084, 4.944, 7.836], [3.181, 8.315, 7.47], [4.673, 3.704, 6.643], [8.13, 6.698, 1.378], [5.403, 6.553, 0.448], [1.063, 6.743, 6.021], [1.684, 9.776, 2.753], [4.468, 1.292, 1.478], [7.223, 4.694, 6.478], [11.4, 2.12, 2.306], [2.252, 9.068, 11.004]], "Si": [[8.158, 3.919, 7.543], [2.798, 9.939, 3.942]], "Ta": [[1.148, 8.692, 1.086], [2.751, 9.263, 9.183]]}}, "run_times": ["melt and quench on the learned potential PET-MAD-S 1.6 (with VASP's single points, to correct its pressure), 6 runs (99 to 102 atoms): 3,973 to 7,757 s each on 4 vCPUs (AMD EPYC, Intel Xeon).", "r²SCAN+rVV10 relaxation in VASP, 6 runs (99 to 102 atoms): 760 to 2,046 s each on 16 vCPUs (AMD EPYC, Intel Xeon).", "r²SCAN response to a field in VASP, 4 runs (99 to 102 atoms): 2,176 to 4,340 s each on 16 vCPUs (AMD EPYC, Intel Xeon).", "r²SCAN response to a field in VASP (again, by damped steps, as the Born charges had missed their sum rule), 4 runs (99 to 102 atoms): 5,852 to 8,224 s each on 16 vCPUs (AMD EPYC).", "r²SCAN+rVV10 force constants in VASP, 4 runs (99 to 102 atoms): 646 to 1,356 s each on 16 vCPUs (AMD EPYC, Intel Xeon).", "r²SCAN+rVV10 elastic constants in VASP, 6 runs (99 to 102 atoms): 994 to 2,352 s each on 16 vCPUs (AMD EPYC, Intel Xeon).", "HSE06 levels in VASP, 4 runs (99 to 102 atoms): 285 to 461 s each on 16 vCPUs (AMD EPYC, Intel Xeon).", "r²SCAN optical spectrum in VASP, 4 runs (99 to 102 atoms): 852 to 1,741 s each on 16 vCPUs (AMD EPYC, Intel Xeon)."]}